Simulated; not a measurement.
{"formula": "Cs2Pd(N3)4", "space_group": "P2_1/c", "property": "point defect", "of": {"defect": "Si on N's site", "site": ["N", "4e", 0.2343, 0.5198, 0.0825]}, "method": {"name": "r²SCAN supercell at one k-point, searched from several starting structures in PBEsol, corrected for its size, and set against HSE06's band edges", "program": "VASP 6.6.1, with our DFT code for the band edges and the permittivity, and pydefect 0.10.1 for the correction", "known_error": "Twenty-four acceptors' levels were 0.26 eV from measured ones on average, and mostly too deep; formation energies were 0.5 eV off for Schottky and Frenkel pairs, nearly all in halides, and a like calculation of neutral oxygen vacancies was 0.8 eV off."}, "notes": ["The remaining notes are on the crystal's structure and ground state.", "r²SCAN makes azides too stable beside N₂. So an azide can seem stable though the real one would release energy by giving off N₂.", "The gap in r²SCAN is typically 20 to 30% too narrow, by our tests."], "caution": "Some of these results are doubtful; see the notes after them.", "structure": {"cell": {"a": 7.158, "b": 7.331, "c": 11, "beta": 104.83}, "sites": [["Cs", "4e", 0.2901, 0.161, 0.3184], ["Pd", "2a", 0, 0, 0], ["N", "4e", 0.1336, 0.5731, 0.3649], ["N", "4e", 0.1585, 0.6794, 0.6265], ["N", "4e", 0.1928, 0.6685, 0.0993], ["N", "4e", 0.2343, 0.5198, 0.0825], ["N", "4e", 0.2935, 0.6348, 0.3887], ["N", "4e", 0.4471, 0.6945, 0.4025]], "relaxed_in": "r²SCAN", "starting_structure": "a calculated one from the Open Quantum Materials Database"}, "values": {"stable_charges": null, "transition_levels": null, "formation_energy_with_fermi_level_at_valence_band_top_eV": null, "formation_energy_with_fermi_level_in_mid_gap_eV": null}, "ground_state": {"method": "r²SCAN", "program": "our DFT code", "energy_above_hull_meV_per_atom": 285, "magnetic_order": "none"}, "notes_on_the_results": {"notes": ["Charges from +1 to −1 were calculated, in a supercell of 60 atoms whose images lie 10.2 Å apart. There, at one mean-value k-point, away from Γ, VASP relaxed nine defect structures with PBEsol, and then, with r²SCAN, the best at each charge that the defect held. A relaxation stops, often at its first step in the second functional, once it is predicted to gain under 4 meV more in the first or 8 meV in the second, and that gain is counted. One that runs out of steps may have up to 50 meV left. The size correction (after Kumagai and Oba) uses a static permittivity of 4.9 to 9.6 by axis. Of three sites it is on the one that is lowest at a charge of −1, by 1.15 and 1.16 eV in PBEsol. Its other charges were started only there, and on another site its levels may differ. Of the six sites that N has, only three were calculated.", "The band edges are HSE06's, by our DFT code, 3.0 eV apart. Aligned by the mean electrostatic potential, HSE06's valence-band top lies 0.60 eV below r²SCAN's, and its conduction-band bottom 0.50 eV above r²SCAN's, whose gap is 1.91 eV with the supercell's settings. Unless it is said below, a deep level stays put while those edges move, so its depth changes by that edge's shift.", "The defect's levels aren't settled, since at a charge of +1 the whole cell rearranged.", "The study goes on without counting those runs of the defect, so none of the numbers below is settled. That leaves no calculated state at a charge of +1, though one there may be stable. It may lie far lower, so any formation energy below may be far too high, and any charge beyond those that were calculated is a guess. As the Fermi level rises through the gap, the defect's charge goes from 0 to −1. (0/−1) lies 1.78 eV above the valence-band top and 1.22 eV below the conduction-band bottom.", "At a charge of −1, it has 2 N at 1.73 to 1.76 Å, where N had 1 N at 1.16 Å, and lies 1.9 Å off the site, and 3 N atoms have moved 0.8 to 1.0 Å off their sites. At a charge of 0, with one unpaired electron and 56% of the atoms' spin on one N, one Si and one Pd, it has 2 N at 1.75 Å, where N had 1 N at 1.16 Å, and lies 2.0 Å off the site, and 2 N atoms have moved 1.0 to 1.2 Å off their sites.", "Formation energy, not settled: 4.15 eV with the Fermi level in mid-gap (4.15 eV at the valence-band top and 2.93 eV at the conduction-band bottom), with chemical potentials, counted from the elements at 0 K, of −2.99 eV for Si and 0.00 eV for N, in equilibrium with solid Si₃N₄ from the Materials Project. By these energies the crystal can't form from N₂ at 1000 K and 1 bar (−1.03 eV for N), so, of the growths that its competing phases allow, the one that needs the least of that gas is taken, whether or not it is the best. These energies put the crystal 278 meV per atom above its competing phases of other formulas, so it is taken as level with them, which narrows the chemical potentials' range or fixes them.", "At a charge of −1 the defect can capture a hole from the valence-band top, which frees 1.78 eV. Its luminescence isn't settled, since its levels aren't, so these numbers are only for information. The atoms then move, by 4.5 amu^½ Å in mass-weighted distance, and give 0.60 eV to phonons, so the emission peaks at 1.18 eV. Of that relaxation, 0.29 eV is the correction for the cell's size, mostly for the ions' polarisation beyond it. The motion and its forces are only those within the cell. By the forces that set off that motion, the phonons' mean energy is 70 meV, and so the Huang–Rhys factor is 8.6. That makes the band 0.49 eV wide at half its height in the cold, and 0.52 eV at 300 K. The two states' parabolas cross 0.58 eV up, which is the classical barrier to capture without light. Any error in HSE06's gap passes into these energies.", "At a charge of +1 at least one starting structure didn't settle, or rearranged the whole cell, and is left out. Not every starting structure settled in the search for a distortion that traps a hole at a charge of −1, so a lower state at a charge of 0 may have been missed.", "These further numbers aren't settled. A state at a charge of +1 isn't counted, since the whole cell rearranged. If it is counted, then by r²SCAN's own states, at +1, 0 and −1, (+1/−1) lies 0.70 eV below the conduction-band bottom. The formation energy in mid-gap is then 2.82 eV, under the conditions of growth that favour the defect most. At a charge of 0 the search for a trapped hole found one that is bound by 1.98 eV, but its level reached the gap's other edge, where this method can't follow it. The distortion that traps the hole costs 0.60 eV, so that its light would peak at 0.42 eV.", "At a charge of 0 it has moved so far that it is really an interstitial beside a vacancy. Only the nearest neighbours are listed, so longer bonds may be left out."]}, "run_times": {"this_property": ["Our DFT code, r²SCAN single point (30 atoms, 24 k-points): 10 s on 4 vCPUs (AMD EPYC).", "Our DFT code, HSE06 single point with band energies (30 atoms, 24 k-points, bands at 2 k-points): 3.3 min on 32 vCPUs (Intel Xeon).", "Our DFT code, r²SCAN single point with band energies (30 atoms, 36 k-points, bands at 4 k-points): 7 s on 16 vCPUs (Intel Xeon).", "Our DFT code, r²SCAN DFPT Γ-point phonons, permittivity and Born charges with their ground state (30 atoms, 24 k-points, further k-points of its own for the field's response): 2.8 min on 16 vCPUs (Intel Xeon).", "pydefect, finite-size charge corrections, 27 runs: 2 to 3 s each on 4 vCPUs, summing to 63 s.", "Its runs, timed or not, include those on the perfect crystal, and any on an element, but not those behind its hull of competing phases."]}}